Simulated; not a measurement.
{"formula": "Ce3CuSiS7", "space_group": "P6_3", "property": "a calculation that gave no result", "of": {"calculation": "the electrons' response", "settings": {"functional": "hse06"}}, "method": {"name": "the electrons' response in HSE06, for the crystal as relaxed in r²SCAN", "program": "dft"}, "notes": ["The remaining notes are on the crystal's structure and ground state.", "r²SCAN leaves the 4f electron of trivalent Ce at the Fermi level, which can make an insulator a metal. A partly filled 4f shell has several states in r²SCAN, and a calculation can end in one that is up to 0.1 eV per atom above the lowest.", "r²SCAN can choose the wrong magnetic order, or give one to a crystal that really has none."], "caution": "The crystal's structure or ground state is in some doubt; see the notes after the results.", "structure": {"cell": {"a": 10.251, "c": 5.823}, "sites": [["Ce", "6c", 0.1257, 0.3571, 0], ["Cu", "2a", 0, 0, 0.4729], ["Si", "2b", "1/3", "2/3", 0.5864], ["S", "2b", "1/3", "2/3", 0.2248], ["S", "6c", 0.0865, 0.2483, 0.4834], ["S", "6c", 0.1137, 0.5879, 0.7256]], "relaxed_in": "r²SCAN", "starting_structure": "a calculated one from the Materials Project"}, "ground_state": {"method": "r²SCAN", "program": "dft", "energy_above_hull_meV_per_atom": 0, "magnetic_order": "ferromagnetic", "kind_of_order_is_decided_in_this_method": false}, "notes_on_the_results": {"notes": ["It was stopped before it finished.", "The remaining notes are on the crystal's structure and ground state.", "The magnetic order is undecided, since the runs disagree on how the lowest states rank.", "The magnetic order is in doubt, since the runs that ranked the orders may have filled the orbitals differently.", "Beside the open 4f shell of trivalent Ce, the gap in r²SCAN usually opens at the 4f levels, and one of this size was typically a third of HSE06's in our tests."]}, "run_times": {"this_calculation": ["HSE06 single point (24 atoms, 36 k-points, spin-polarised): 2.0 h on 16 vCPUs (Intel Xeon).", "HSE06 DFPT permittivity and Born charges with their ground state, with its SCF unconverged (24 atoms, 36 k-points, spin-polarised): 3.4 min on 32 vCPUs (Intel Xeon).", "HSE06 DFPT permittivity and Born charges with their ground state, unfinished (24 atoms, 36 k-points, spin-polarised): 10 h on 32 vCPUs (Intel Xeon).", "Together these used 353 vCPU-hours."]}}